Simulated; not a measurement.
{"series": "Capture at the levels of C_O–Zn_Ga in β-Ga₂O₃", "what_changes": "the charge", "about": "These values are gathered from the members' own records, and the series may have further members that aren't given here. A pair of members is compared in the methods that have both. The methods disagree on it if two put it in opposite orders, each by more than any stated margin, and it's otherwise too close to tell if one is within that margin. Signs are counted likewise. A percentage is null where the mean size is within the margin. Agreement between methods doesn't show that they're right.", "quantities": [{"quantity": "the level above the valence band, in eV", "methods_and_checks": ["DFT, in supercells of 120 to 224 sites, with the screened hybrid HSE06, r²SCAN with 1/ε∞ of exact exchange (DD-r²SCAN), the middle-range hybrid HISS and plain r²SCAN. Each has its own band edges and its own curves, along the line between the two charges' minima. A small v is a vacancy. HSE06's levels passed their lab check, missing 55 measured ones, mostly in Si, Ge and GaN, by 0.13 eV on average (10% of the gap), while HISS's and r²SCAN's failed it. HSE06's differences within a host missed by 0.14 eV, nearly their own mean size, its only three in oxides were about 0.4 eV too shallow, and no gate oxide or silicon nitride was checked."], "members": [{"member": "(+1/0)", "note": "It lies on site 1 of Ga's 2 kinds (4 O at a mean 1.84 Å in the crystal) and site 3 of O's 3 kinds (3 Ga at a mean 1.87 Å in the crystal). +1 is never the stable charge. Its own record has further notes. In C_O–Zn_Ga(+1), C has left its site.", "HSE06": 2.54, "DD-r²SCAN": 3.06, "HISS": 3.14, "r²SCAN": 1.43}, {"member": "(0/-1)", "note": "It lies on site 1 of Ga's 2 kinds (4 O at a mean 1.84 Å in the crystal) and site 3 of O's 3 kinds (3 Ga at a mean 1.87 Å in the crystal). Its own record has further notes.", "HSE06": 3.07, "DD-r²SCAN": 3.88, "HISS": 3.76, "r²SCAN": 2.25}, {"member": "(-1/-2)", "note": "It lies on site 2 of Ga's 2 kinds (6 O at a mean 2.00 Å in the crystal) and site 3 of O's 3 kinds (3 Ga at a mean 1.87 Å in the crystal). Its own record has further notes.", "HSE06": 4.11, "DD-r²SCAN": 4.62, "HISS": 4.71, "r²SCAN": 3.02}], "agreement": {"margin": 0.03, "all methods": {"on_each_member's_sign": {"agree": 3, "disagree": 0}, "on_each_pair's_order": {"agree": 3, "disagree": 0}}, "DD-r²SCAN against HSE06": {"on_each_member's_sign": {"agree": 3, "disagree": 0}, "on_each_pair's_order": {"agree": 3, "disagree": 0}, "mean_difference": 0.613, "mean_absolute_difference_as_percent_of_the_mean_size": 18.9, "mean_absolute_difference_in_changes_between_members_as_percent_of_their_mean_size": 19.1}, "HISS against HSE06": {"on_each_member's_sign": {"agree": 3, "disagree": 0}, "on_each_pair's_order": {"agree": 3, "disagree": 0}, "mean_difference": 0.63, "mean_absolute_difference_as_percent_of_the_mean_size": 19.4, "mean_absolute_difference_in_changes_between_members_as_percent_of_their_mean_size": 5.7}, "r²SCAN against HSE06": {"on_each_member's_sign": {"agree": 3, "disagree": 0}, "on_each_pair's_order": {"agree": 3, "disagree": 0}, "mean_difference": -1.01, "mean_absolute_difference_as_percent_of_the_mean_size": 31.1, "mean_absolute_difference_in_changes_between_members_as_percent_of_their_mean_size": 18.5}}}, {"quantity": "the mean of the two charges' relaxation energies, in eV", "methods_and_checks": ["DFT, in supercells of 120 to 224 sites, with the screened hybrid HSE06, r²SCAN with 1/ε∞ of exact exchange (DD-r²SCAN), the middle-range hybrid HISS and plain r²SCAN. Each has its own band edges and its own curves, along the line between the two charges' minima. A small v is a vacancy. These missed their lab check: 20 in HSE06, mostly in GaN, were too large by 0.17 eV on average (53% of their mean), as an offset and not a factor, though changes within a host were good to 28%."], "members": [{"member": "(+1/0)", "note": "It lies on site 1 of Ga's 2 kinds (4 O at a mean 1.84 Å in the crystal) and site 3 of O's 3 kinds (3 Ga at a mean 1.87 Å in the crystal). +1 is never the stable charge. Its own record has further notes. In C_O–Zn_Ga(+1), C has left its site. HSE06's, DD-r²SCAN's, HISS's and r²SCAN's rest on an extended curve.", "HSE06": 2.82, "DD-r²SCAN": 3.19, "HISS": 3.33}, {"member": "(0/-1)", "note": "It lies on site 1 of Ga's 2 kinds (4 O at a mean 1.84 Å in the crystal) and site 3 of O's 3 kinds (3 Ga at a mean 1.87 Å in the crystal). Its own record has further notes.", "HSE06": 1.13, "DD-r²SCAN": 1.22, "HISS": 1.25, "r²SCAN": 1.04}, {"member": "(-1/-2)", "note": "It lies on site 2 of Ga's 2 kinds (6 O at a mean 2.00 Å in the crystal) and site 3 of O's 3 kinds (3 Ga at a mean 1.87 Å in the crystal). Its own record has further notes. HSE06's, DD-r²SCAN's, HISS's and r²SCAN's rest on an extended curve."}]}, {"quantity": "the classical barrier to capturing an electron, in eV, where the level is in the gap and the curves give one under 2.5", "methods_and_checks": ["DFT, in supercells of 120 to 224 sites, with the screened hybrid HSE06, r²SCAN with 1/ε∞ of exact exchange (DD-r²SCAN), the middle-range hybrid HISS and plain r²SCAN. Each has its own band edges and its own curves, along the line between the two charges' minima. A small v is a vacancy. These missed their lab check: half of 16 in HSE06 were 0.12 to 2.3 eV where the measured activation energy is under 0.09, so a high one doesn't show that the real capture is slow."], "members": [{"member": "(+1/0)", "note": "It lies on site 1 of Ga's 2 kinds (4 O at a mean 1.84 Å in the crystal) and site 3 of O's 3 kinds (3 Ga at a mean 1.87 Å in the crystal). +1 is never the stable charge. Its own record has further notes. In C_O–Zn_Ga(+1), C has left its site. DD-r²SCAN's and r²SCAN's rest on an extended curve."}, {"member": "(0/-1)", "note": "It lies on site 1 of Ga's 2 kinds (4 O at a mean 1.84 Å in the crystal) and site 3 of O's 3 kinds (3 Ga at a mean 1.87 Å in the crystal). Its own record has further notes.", "HSE06": 0.0, "DD-r²SCAN": 0.03, "HISS": 0.02, "r²SCAN": 0.02}, {"member": "(-1/-2)", "note": "It lies on site 2 of Ga's 2 kinds (6 O at a mean 2.00 Å in the crystal) and site 3 of O's 3 kinds (3 Ga at a mean 1.87 Å in the crystal). Its own record has further notes."}]}, {"quantity": "the classical barrier to capturing a hole, in eV, where the level is in the gap and the curves give one under 2.5", "methods_and_checks": ["DFT, in supercells of 120 to 224 sites, with the screened hybrid HSE06, r²SCAN with 1/ε∞ of exact exchange (DD-r²SCAN), the middle-range hybrid HISS and plain r²SCAN. Each has its own band edges and its own curves, along the line between the two charges' minima. A small v is a vacancy. These missed their lab check: half of 16 in HSE06 were 0.12 to 2.3 eV where the measured activation energy is under 0.09, so a high one doesn't show that the real capture is slow."], "members": [{"member": "(+1/0)", "note": "It lies on site 1 of Ga's 2 kinds (4 O at a mean 1.84 Å in the crystal) and site 3 of O's 3 kinds (3 Ga at a mean 1.87 Å in the crystal). +1 is never the stable charge. Its own record has further notes. In C_O–Zn_Ga(+1), C has left its site.", "r²SCAN": 0.0}, {"member": "(0/-1)", "note": "It lies on site 1 of Ga's 2 kinds (4 O at a mean 1.84 Å in the crystal) and site 3 of O's 3 kinds (3 Ga at a mean 1.87 Å in the crystal). Its own record has further notes."}, {"member": "(-1/-2)", "note": "It lies on site 2 of Ga's 2 kinds (6 O at a mean 2.00 Å in the crystal) and site 3 of O's 3 kinds (3 Ga at a mean 1.87 Å in the crystal). Its own record has further notes. HSE06's is not found, as the level stops moving."}]}]}